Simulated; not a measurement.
{"formula": "KAu5", "space_group": "P6/mmm", "property": "Bader charges", "method": {"name": "r²SCAN, with Bader's analysis of the density", "program": "our DFT code", "known_error": "In our tests on over 100 crystals, our DFT code's and VASP's mean charges of an element differed by 0.01 e in the median, and by about 0.3 e at most, in perchlorates, where our DFT code's match a calculation with all the electrons."}, "notes": ["A Bader charge is not an oxidation state: in a salt it's usually smaller, and in an alloy it also counts how the atoms share the space.", "Our own script averages the atoms' charges, and gives any maximum of the density on a bond between two like atoms of a non-metal or metalloid to those atoms.", "Electrons between the atoms, as in an electride, count as an atom's unless the density has a maximum there.", "The values leave out spin–orbit coupling."], "structure": {"cell": {"a": 5.739, "c": 4.498}, "sites": [["K", "1a", 0, 0, 0], ["Au", "2c", "1/3", "2/3", 0], ["Au", "3g", 0.5, 0, 0.5]], "relaxed_in": "r²SCAN", "starting_structure": "a measured one from the Crystallography Open Database"}, "values": {"mean_charges_e": {"K": 0.79, "Au": -0.16}, "mean_basin_volumes_Å3": {"K": 18.7, "Au": 21.9}}, "ground_state": {"method": "r²SCAN", "program": "our DFT code", "energy_above_hull_meV_per_atom": 0, "magnetic_order": "none"}, "run_times": {"this_property": ["Our DFT code, r²SCAN single point with Bader charges (6 atoms, 891 k-points): 12 s on 4 vCPUs (AMD EPYC)."]}}